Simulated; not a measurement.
{"formula": "CuMgInTe3", "space_group": "Cm", "property": "phonon spectrum", "method": {"name": "harmonic phonons by finite displacements in r²SCAN+rVV10", "program": "The DFT code for the forces and phonopy 4.13 for the dynamical matrices, with our own scripts for the force constants, their interpolation and the sums", "known_error": "In our tests of r²SCAN on insulators without moments, the highest optical frequency at Γ, without any longitudinal shift, was typically 1.3% from the measured one (91 crystals) and the entropy at 298 K 1.2% (62), with nine in ten within about 6 and 4%, but one soft polar mode was 30% too low. Those tests had phonopy's usual interpolation, and not this one, which hasn't been tested against measurement. It's least sure for the softest sound waves, which it can make too stiff or too soft, and so for the displacements, above all in layers, chains or molecules."}, "notes": ["The force constants are from frozen waves at 6 distinct wavevectors, on a superlattice that is at least 8 Å across.", "The LO–TO splitting is from Born charges and ε∞ found by perturbation theory with r²SCAN.", "The optical frequencies at Γ are without the shift of the longitudinal modes.", "On a superlattice under 10 Å across the displacements may be off by 5% or more, since it has few of the long waves on which they rest.", "The sums over the modes are given whether or not the crystal survives to each temperature, and leave out anharmonicity and thermal expansion.", "An instability between the calculated wavevectors could be missed, as could a weak one to a uniform strain.", "The Debye temperature is that of a Debye spectrum with the same mean frequency, and can lie far from the usual one, which rests on the sound waves.", "Wavevectors q are in the reciprocal axes of the conventional cell.", "The values leave out spin–orbit coupling.", "The remaining notes are on the crystal's structure and ground state.", "r²SCAN+rVV10 puts Cu's and Ag's filled d levels too high, so such a compound's gap is typically 0.6 to 1.1 eV too narrow, and can close.", "With spin–orbit coupling a gap in r²SCAN+rVV10 is usually too narrow, so it needn't be nearer the real one than the gap without."], "structure": {"cell": {"a": 14.748, "b": 4.443, "c": 6.277, "beta": 115.18}, "sites": [["Cu", "2a", 0, 0, 0], ["Mg", "2a", 0.3384, 0, 0.3245], ["In", "2a", 0.6631, 0, 0.6373], ["Te", "2a", 0.1572, 0, 0.9131], ["Te", "2a", 0.4985, 0, 0.2042], ["Te", "2a", 0.8448, 0, 0.5957]], "relaxed_in": "r²SCAN+rVV10", "starting_structure": "a calculated one, made by putting other elements into a structure from the Materials Project or the Crystallography Open Database and relaxing it with the learned potential PET-OMat"}, "values": {"has_imaginary_modes": false, "highest_frequency_cm-1": 279, "optical_frequencies_at_gamma_cm-1": [44, 49, 70, 72, 117, 127, 140, 144, 150, 171, 174, 180, 240, 245, 265], "highest_longitudinal_frequency_at_gamma_cm-1": 279, "frequencies_at_zone_boundary_cm-1": {"q = (1, 0, 0)": [28, 36, 42, 47, 47, 57, 76, 89, 135, 143, 149, 150, 174, 174, 185, 245, 249, 273], "q = (1, 0, 1/2)": [33, 35, 38, 43, 44, 56, 87, 98, 125, 146, 150, 150, 174, 175, 183, 245, 246, 274], "q = (0, 0, 1/2)": [34, 35, 37, 44, 44, 54, 85, 102, 124, 145, 150, 151, 174, 174, 184, 245, 249, 272], "q = (1/2, 1/2, 1/2)": [34, 38, 51, 59, 66, 70, 115, 120, 127, 142, 154, 156, 158, 167, 180, 240, 256, 261], "q = (1/2, 1/2, 0)": [46, 48, 51, 54, 60, 66, 104, 115, 134, 145, 156, 158, 158, 166, 181, 242, 259, 260]}, "dispersion_cm-1": {"(ζ, 0, 0)": {"ζ = 0": [0, 0, 0, 44, 49, 70, 72, 117, 127, 140, 144, 150, 174, 174, 184, 245, 248, 271], "ζ = 1/4*": [9, 14, 22, 43, 49, 67, 70, 114, 129, 141, 146, 150, 174, 174, 184, 245, 248, 272], "ζ = 1/2*": [18, 27, 41, 42, 48, 61, 66, 107, 132, 142, 148, 150, 174, 174, 185, 245, 249, 272], "ζ = 3/4*": [25, 37, 38, 47, 50, 59, 66, 97, 134, 143, 149, 150, 174, 174, 185, 245, 249, 273], "ζ = 1": [28, 36, 42, 47, 47, 57, 76, 89, 135, 143, 149, 150, 174, 174, 185, 245, 249, 273]}, "(0, ζ, 0)": {"ζ = 0": [0, 0, 0, 45, 50, 70, 72, 117, 127, 140, 144, 159, 171, 176, 180, 240, 256, 265], "ζ = 1/4*": [27, 35, 58, 59, 64, 66, 70, 120, 129, 139, 145, 161, 168, 172, 180, 241, 258, 261], "ζ = 1/2*": [43, 50, 51, 53, 58, 68, 104, 123, 127, 146, 156, 157, 158, 166, 181, 242, 259, 259], "ζ = 3/4*": [37, 43, 45, 50, 53, 70, 96, 101, 127, 143, 149, 156, 168, 172, 182, 245, 254, 265], "ζ = 1": [28, 36, 42, 47, 47, 57, 76, 89, 135, 143, 149, 150, 174, 174, 185, 245, 249, 273]}, "(0, 0, ζ)": {"ζ = 0": [0, 0, 0, 44, 49, 70, 72, 117, 127, 140, 146, 150, 171, 174, 186, 245, 249, 271], "ζ = 1/8*": [13, 15, 26, 43, 48, 67, 69, 116, 126, 142, 146, 150, 172, 174, 186, 245, 249, 271], "ζ = 1/4*": [24, 28, 41, 47, 47, 60, 64, 115, 124, 144, 149, 150, 173, 174, 185, 245, 249, 271], "ζ = 3/8*": [32, 38, 38, 42, 45, 58, 74, 109, 123, 145, 150, 150, 174, 174, 184, 245, 249, 272], "ζ = 1/2": [34, 35, 37, 44, 44, 54, 85, 102, 124, 145, 150, 151, 174, 174, 184, 245, 249, 272]}}, "density_of_states": {"bin_width_cm-1": 20, "percent_of_modes": [0, 8, 18, 9, 2, 7, 6, 17, 11, 6, 0, 0, 12, 5]}, "mean_frequency_cm-1": 131, "mean_frequency_by_element_cm-1": {"Cu": 118, "Mg": 230, "In": 116, "Te": 107}, "debye_temperature_of_the_mean_frequency_K": 251, "widest_gap_cm-1": 54, "branch_groups": [{"branches": 15, "range_cm-1": [0, 186], "kinetic_energy_percent": {"Te": 58, "Cu": 20, "In": 20}}, {"branches": 3, "range_cm-1": [240, 279], "kinetic_energy_percent": {"Mg": 87, "Te": 12}}], "zero_point_energy_meV_per_atom": 24.3, "vibrational_free_energy_meV_per_atom": {"50 K": 23, "100 K": 16, "200 K": -11, "298 K": -49, "600 K": -209, "1000 K": -481}, "vibrational_entropy_J_per_K_mol_atoms": {"50 K": 7.8, "100 K": 17.9, "200 K": 32.4, "298 K": 41.7, "600 K": 58.8, "1000 K": 71.4}, "isochoric_heat_capacity_J_per_K_mol_atoms": {"50 K": 10.9, "100 K": 18.3, "200 K": 22.8, "298 K": 23.9, "600 K": 24.7, "1000 K": 24.8}, "isochoric_specific_heat_at_298_K_J_per_g_K": 0.245, "mean_on_site_force_constant_N_per_m": {"Cu": 61, "Mg": 82, "In": 115, "Te": 111}, "rms_displacement_along_one_axis_at_298_K_Å": {"Cu": 0.146, "Mg": 0.138, "In": 0.128, "Te": 0.121}, "rms_displacement_along_one_axis_at_0_K_Å": {"Cu": 0.055, "Mg": 0.063, "In": 0.044, "Te": 0.042}, "rms_displacement_by_axis_at_298_K_Å": {"Cu": {"a": 0.15, "b": 0.139, "c": 0.152}, "Mg": {"a": 0.133, "b": 0.142, "c": 0.137}, "In": {"a": 0.128, "b": 0.129, "c": 0.131}, "Te": {"a": 0.12, "b": 0.123, "c": 0.122}}}, "ground_state": {"method": "r²SCAN+rVV10", "program": "dft", "energy_above_hull_meV_per_atom": 27, "magnetic_order": "none"}, "notes_on_the_results": {"notes": ["For the interpolation, each force constant, apart from the dipoles' part, which is summed by Ewald's method, is shared among its pair's periodic images, with weights that fall as the seventh power of their distance, and the shares are then adjusted to meet Born and Huang's conditions of rotational invariance and zero stress. That leaves the modes at the superlattice's own wavevectors as they were calculated.", "The zone's boundary is listed only where a wave doubles the cell. The softest mode there has 58% of its kinetic energy on Te, 26% on In and 16% on Cu, and moves the atoms mostly along b.", "The dispersion's lines are in the reciprocal axes of the conventional cell, and run from Γ up to the wave that doubles the primitive cell. A point with * is interpolated, which is least sure for the lowest branches, and can make a real mode imaginary, or an imaginary one real. At ζ = 0 the longitudinal modes have their shift for that direction. On a superlattice under 10 Å across, a low mode with * can be off by half or more, as one was in our test of HfVGe."]}, "run_times": {"this_property": ["r²SCAN+rVV10 single point, 97 runs: from 13 s (6 atoms, 384 k-points) to 55 s (12 atoms, 192 k-points) on 16 vCPUs (AMD EPYC), summing to 48 min.", "r²SCAN DFPT permittivity and Born charges with their ground state (6 atoms, 135 k-points, further k-points of its own for the field's response): 55 s on 16 vCPUs (AMD EPYC).", "phonopy, phonon spectrum and thermal properties from given force constants (6 atoms): 2 s on 4 vCPUs (AMD EPYC).", "phonopy, phonon spectrum and thermal properties from given force constants (6 atoms): 6 s on 1 vCPU (Intel Xeon).", "phonopy, phonon density of states from given force constants (6 atoms): 3 s on 1 vCPU (Intel Xeon).", "phonopy, phonon dispersion from given force constants (6 atoms): 1 s on 1 vCPU (Intel Xeon).", "Together these used 13 vCPU-hours."]}}